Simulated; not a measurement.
{"formula": "Rb3Ag2Cl5", "space_group": "Immm", "property": "band gap", "method": {"name": "HSE06, without phonons or spin–orbit coupling, but for the values that name the coupling", "program": "dft", "known_error": "In our tests on 80 compounds of Cu or Ag, HSE06 missed the measured gap by 0.35 eV on average, and was usually too narrow."}, "notes": ["Coordinates of k are in the reciprocal axes of the conventional cell."], "structure": {"cell": {"a": 3.97, "b": 5.485, "c": 24.874}, "sites": [["Rb", "2a", 0, 0, 0], ["Rb", "4j", 0.5, 0, 0.3869], ["Ag", "4j", 0.5, 0, 0.2101], ["Cl", "2c", 0.5, 0.5, 0], ["Cl", "4i", 0, 0, 0.2819], ["Cl", "4j", 0.5, 0, 0.1077]], "relaxed_in": "r²SCAN+rVV10", "starting_structure": "a calculated one, made by putting other elements into a structure from the Materials Project or the Crystallography Open Database and relaxing it with the learned potential PET-OMat"}, "values": {"band_gap_eV": 3.64, "gap_type": "indirect", "valence_top_at": "zone-boundary point k = (0.5, 0.5, 0)", "conduction_bottom_at": "Γ", "least_direct_gap_eV": 4.4, "least_direct_gap_at": "Γ", "band_gap_with_spin_orbit_eV": 3.63}, "ground_state": {"method": "r²SCAN+rVV10", "program": "dft", "energy_above_hull_meV_per_atom": 10, "band_gap_eV": 2.63, "magnetic_order": "none"}, "notes_on_the_results": {"notes": ["The gap with spin–orbit coupling is HSE06's, less the 0.01 eV that the coupling takes from the gap in r²SCAN on this structure."]}, "run_times": {"this_property": ["HSE06 single point with band energies (10 atoms, 49 k-points, bands at 4 k-points): 16 s on 16 vCPUs (Intel Xeon).", "r²SCAN single point, 2 runs (10 atoms): 5 s (48 k-points) and 15 s (160 k-points) on 4 vCPUs.", "r²SCAN single point with band energies, 2 runs (10 atoms, 48 k-points): 5 s (bands at 13 k-points) and 8 s (bands at 61 k-points) on 4 vCPUs (AMD EPYC).", "r²SCAN+SOC single point with band energies (10 atoms, 48 k-points, with a search for the band edges over many further k-points): 20 s on 16 vCPUs (Intel Xeon).", "Together these used 12 vCPU-minutes.", "Of these, the runs added for a study of the band edges with spin–orbit coupling (methods run: r²SCAN, r²SCAN+SOC) used 7.5 vCPU-minutes.", "A calculation may also rest on runs that weren't added for it."]}}